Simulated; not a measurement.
{"formula": "ScCuGa2", "space_group": "Cmcm", "property": "orbital make-up of the electronic states", "method": {"name": "r²SCAN, with Löwdin's projections of the states", "program": "our DFT code", "known_error": "In our tests on 61 crystals, our DFT code and VASP agreed within 0.05 eV on a centre and 1 point on a share nine times in ten, but another choice of orbitals often changes a share by 10 to 60% of itself, and typically moves a centre by 0.1 eV, or by 0.3 for an early metal's d and 0.7 for a metal's p."}, "notes": ["Our DFT code projects the states on free atoms' orbitals, made orthogonal by Löwdin's method, and our own script averages over energy, so counts and shares are approximate.", "A shell's centre is the mean energy of the middle 80% of its filled states, over all its element's atoms, and its marks are the means around their 10% and 90% points. Its count includes its share of the bonds, so a formally empty shell has one too.", "Energies are from the Fermi level, and states are counted down to −12 eV, or −17 for Sc 3d, Ga 4s and Ga 4p. A shell may have gaps between its marks, so its centre is a mean and needn't be a level. Weight in a distant band can pull a mark far out, and the centre too.", "Densities of states are of both spins, and are converged to about 5%, except beside narrow peaks and in dips. Those at the Fermi level are averaged over about 0.1 eV, so beside a steep edge they take in its tail.", "The rest of the states lies in shells that aren't named, such as most elements' outer s, or in no orbital, as between the atoms. Most metals' empty p shells aren't projected on, so their neighbours' counts and shares take in part of that weight.", "The d shell of Sc is wide enough to take in part of the neighbours' states, so its weight in the filled states and at the Fermi level can be too high."], "values": {"filled_shells": {"Sc 3d": {"electrons_per_atom": 1.8, "centre_eV": -1.95, "lower_mark_eV": -5.8, "upper_mark_eV": -0.2}, "Cu 3d": {"electrons_per_atom": 9.7, "centre_eV": -3.74, "lower_mark_eV": -4.5, "upper_mark_eV": -2.8}, "Ga 4s": {"electrons_per_atom": 1.1, "centre_eV": -7.02, "lower_mark_eV": -10.0, "upper_mark_eV": -2.4}, "Ga 4p": {"electrons_per_atom": 2.5, "centre_eV": -3.43, "lower_mark_eV": -8.0, "upper_mark_eV": -0.8}}, "states_at_the_fermi_level_per_eV_per_atom": 0.43, "mean_states_per_eV_per_atom_in_ranges_from_the_fermi_level": {"−1.5 to 0 eV": 0.44, "−0.3 to 0 eV": 0.39, "0 to 0.3 eV": 0.44, "0 to 1.5 eV": 0.4}, "shares_at_the_fermi_level_percent": {"Sc 3d": 54, "Ga 4p": 29, "Cu 3d": 7, "Ga 4s": 3, "the rest": 6}, "states_at_the_fermi_level_per_eV_per_atom_of_its_element": {"Sc 3d": 0.94, "Cu 3d": 0.12, "Ga 4s": 0.03, "Ga 4p": 0.25}}, "structure": {"cell": {"a": 3.509, "b": 18.348, "c": 4.076}, "sites": [["Sc", "4c", 0, 0.104, 0.25], ["Cu", "4c", 0, 0.336, 0.25], ["Ga", "4c", 0, 0.4638, 0.25], ["Ga", "4c", 0, 0.7407, 0.25]], "relaxed_in": "r²SCAN", "starting_structure": "a calculated one from the Alexandria database"}, "ground_state": {"method": "r²SCAN", "program": "our DFT code", "energy_above_hull_meV_per_atom": 44, "magnetic_order": "none"}, "notes_on_the_results": {"notes": ["Within 1.5 eV of the Fermi level the density of states, per eV and atom and averaged over about 0.1 eV, is highest (0.55) at −1.40 eV. Within 1.5 eV of the Fermi level it is lowest (0.35) at +0.45 eV.", "The remaining notes are on the crystal's structure and ground state.", "The crystal lies 44 meV per atom above another structure of this formula, one from Alexandria in space group Cmcm too but with its atoms arranged differently."]}, "run_times": {"this_property": ["Our DFT code, r²SCAN single point with density of states (8 atoms, 900 k-points, 5,776-point k-mesh for the density of states): 66 s on 16 vCPUs (Intel Xeon)."]}}